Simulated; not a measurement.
{"formula": "Mg3Ni9C2P", "space_group": "P-3m1", "property": "Bader charges", "method": {"name": "r²SCAN, with Bader's analysis of the density", "program": "our DFT code", "known_error": "In our tests on over 100 crystals, our DFT code's and VASP's mean charges of an element differed by 0.01 e in the median, and by about 0.3 e at most, in perchlorates, where our DFT code's match a calculation with all the electrons."}, "notes": ["Sites are numbered by element in the order of the structure's list, and are given only where an element's atoms differ by 0.05 e or more.", "A Bader charge is not an oxidation state: in a salt it's usually smaller, and in an alloy it also counts how the atoms share the space.", "Our own script averages the atoms' charges, and gives any maximum of the density on a bond between two like atoms of a non-metal or metalloid to those atoms.", "Electrons between the atoms, as in an electride, count as an atom's unless the density has a maximum there."], "structure": {"cell": {"a": 5.187, "c": 7.602}, "sites": [["Mg", "1a", 0, 0, 0], ["Mg", "2d", "1/3", "2/3", 0.3881], ["Ni", "3e", 0.5, 0, 0], ["Ni", "6i", 0.1627, 0.8373, 0.7166], ["C", "2d", "1/3", "2/3", 0.8507], ["P", "1b", 0, 0, 0.5]], "relaxed_in": "r²SCAN", "starting_structure": "a calculated one from the Alexandria database"}, "values": {"mean_charges_e": {"Mg": 1.6, "Ni": -0.21, "C": -1.09, "P": -0.75}, "charges_of_unlike_sites_e": {"Ni1": 0.03, "Ni2": -0.33}, "mean_basin_volumes_Å3": {"Mg": 5.7, "Ni": 14.2, "C": 8.1, "P": 16.2}}, "ground_state": {"method": "r²SCAN", "program": "our DFT code", "energy_above_hull_meV_per_atom": 68, "magnetic_order": "none"}, "run_times": {"this_property": ["Our DFT code, r²SCAN single point with Bader charges (15 atoms, 700 k-points): 41 s on 16 vCPUs (Intel Xeon)."]}}